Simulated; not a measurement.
{"property": "formation energy and charge levels of a defect in a 2D semiconductor or insulator", "host": "monolayer MoTe₂ (2H)", "formula": "MoTe2", "defect": "N on a site of Te", "symbol": "N_Te", "series": ["Atoms on a site of Te, in monolayer MoTe₂, with what is put in changing", "Monolayers with N on the site of an anion, with the host changing"], "method": "Plane-wave PAW DFT in our DFT code, on a free-standing monolayer that repeats only in its plane, with no symmetry and no vibrations. r²SCAN+rVV10 made 56 rough relaxations in a cell of 36 sites at one k-point, from different sites, remade bonds, random moves and net spins, and from the lowest neutral shapes among 120 relaxations in the learned potential PET-MAD and in another. r²SCAN+rVV10 relaxed the lowest few at each charge in the main cell of 108 sites at Γ, and HSE06, which has no dispersion here, relaxed the lowest few of those, and each charge's shape at the next. r²SCAN+rVV10 also tried HSE06's lowest. rev-vdW-DF2 relaxed only r²SCAN+rVV10's lowest, or failing that HSE06's. Each of these three functionals has its own lattice, which is held. Forces were brought under 0.025 eV/Å. The charges from −2 to +2 were tried. The screened hybrid is a single point on HSE06's structure. It is r²SCAN with a share of exact exchange that follows the sheet's calculated screening, from 5% at short range to 100% at long range. Spin–orbit coupling is only in the values that name it, which are single points with any moment along the normal. Each listed charge's lowest state in the main cell was tested by our DFT code's search for lower electronic states. A charged cell is corrected to a lone defect by our own form of the dielectric-slab correction (after Komsa and others, Phys. Rev. X 4, 031044), with r²SCAN+rVV10's static polarisabilities and the far atoms' potentials.", "lab_check_and_known_error": "This kind missed its lab check for levels, sites and ionisation energies, and passed it for the type of doping. The levels were measured by tunnelling in Mo and W dichalcogenides on substrates, while these sheets are free, and are themselves uncertain by 0.1 to 0.35 eV. With spin–orbit shifts added, HSE06's one-electron levels missed 21 measured depths by 0.30 eV on average (14% of the gap, against a mark of 10%), mostly by being shallower, and ordered 87% of clearly different pairs rightly. Its charge transition levels missed 12 by 0.29 eV (15%), the screened hybrid's by 0.27 (14%), and both ordered only 55% rightly. HSE06 had the measured type of doping in 24 of 26 cases, and the site, shape or spin in 10 of 14, some of them measured on thicker crystals, and two hosts' ionisation energies missed by 3% on average. Before doubtful measurements were set aside those were 25 of 29, 10 of 15 and, for three hosts, 6%. No formation energy was checked against a measurement. In r²SCAN+rVV10, and mostly in Mo and W dichalcogenides, a cell about twice as large moved formation energies and levels by 0.02 eV on average (under 1% of the mean energy or gap), though a shallow carrier's can move by 0.2. In that functional VASP repeated 49 formation energies to 0.02 eV on average (0.7% of their mean size), and 99 levels to under 0.01 eV (0.3% of the gap). In 59 cases from across this kind, a search with three times the starts found an HSE06 state that was over 0.1 eV lower (4% of a typical gap) at 10 of 195 charges, by up to 0.85 eV, though at none in a Mo or W dichalcogenide.", "definitions": "A defect counts as named while its guests stay near their sites and no other atom leaves its own by most of a bond. Other defects of the same atoms, such as swaps, weren't searched in full. Charge transition levels are thermodynamic, between the lowest shapes and spins found at each charge, and include the weakly screened energy of charging a sheet in vacuum. Of the band gaps, only the screened hybrid's and G₀W₀'s have that energy too, so a level just beyond another method's edge (a negative depth) can be inside a free sheet's gap. The screened hybrid's depths can be a few tenths of an eV too large, as its gap is mostly wider than G₀W₀'s and lacks spin–orbit coupling. A substrate or a dielectric would narrow the gap, and make donors and acceptors shallower. A carrier spreads over the cell if its mean weight on the outer half of the atoms is over 60% of that on all. A charge that is only such a carrier isn't counted, and a method that doesn't hold a charge has no value for its levels. A defect that is positive at mid-gap acts as a donor, and one that is negative as an acceptor, while a neutral one may still be a deep trap. There two charges are given where a level lies within 0.1 eV, and a neutral defect's spread carrier counts as given up. The screening length is 2π times the in-plane polarisability. One-electron levels are Kohn–Sham eigenvalues above that method's valence band, aligned by the far atoms with no charge correction. They're among the ten bands on either side of the last filled one, less those that spread over the cell. Without spin or spin–orbit coupling each holds two electrons. HSE06's solid reservoirs have r²SCAN+rVV10's cells, which are scaled to its own minimum unless they hold layers, chains or molecules. In a limit that is rich in one of the host's elements, the monolayer sets the other's, and no further compound is considered. A method in which the monolayer is unstable against its elements has no such limits. Heights count from the bent sheet, and nearest atoms are in Å from the defect's middle, with z along the normal. Moments are Hirshfeld's. A small v is a vacancy.", "notes": ["At the charge +2, r²SCAN+rVV10 didn't hold a further hole at the defect.", "At the charge -2, r²SCAN+rVV10 didn't hold a further electron at the defect."], "host_values": {"lattice_constants_Å": {"HSE06": [3.512], "r²SCAN+rVV10": [3.54], "rev-vdW-DF2": [3.538]}, "bonds_in_HSE06_Å": {"Mo–Te": [2.7]}, "band_gap_eV": {"HSE06": 1.57, "screened hybrid": 1.9, "r²SCAN+rVV10": 1.17, "rev-vdW-DF2": 1.11, "r²SCAN+rVV10 with spin–orbit coupling": 1.04, "G₀W₀ from r²SCAN, on HSE06's structure": 1.67}, "valence_band_from_the_vacuum_eV": {"HSE06": -5.22, "screened hybrid": -5.4, "r²SCAN+rVV10": -5.08, "rev-vdW-DF2": -5.08, "r²SCAN+rVV10 with spin–orbit coupling": -4.95}, "static_screening_length_in_r²SCAN+rVV10_Å": 67.6, "carriers_trapped_by_the_perfect_sheet": {"about": "In the same cells and methods, the sheet with no defect was searched for a pair of holes or of electrons that traps itself, from joined atoms and broken bonds, and in HSE06 for a single carrier, from a few distortions. A positive depth means that they are lower trapped than in the band, and a negative one that the state is metastable. No barrier to trapping was calculated, and none of this was checked against a measurement.", "states": [{"carriers": "an electron", "structure_in_HSE06": "No bond is made or broken. The largest moment is 0.78 μB, on Mo.", "transition": "(0/-1)", "below_the_conduction_band_eV": {"HSE06": -0.06, "screened hybrid": 0.02}}, {"carriers": "two electrons", "structure_in_HSE06": "No bond is made or broken. The largest moment is 0.80 μB, on Mo.", "transition": "(0/-2)", "below_the_conduction_band_eV": {"HSE06": -0.33, "screened hybrid": -0.24}}]}, "formation_energy_eV_per_formula_unit": {"HSE06": -1.0, "r²SCAN+rVV10": -0.66, "rev-vdW-DF2": -0.53}}, "formation_energy_when_neutral_eV": {"from N₂ gas and solid Te (P3_121)": {"HSE06": 1.27, "r²SCAN+rVV10": 0.81, "rev-vdW-DF2": 0.69}, "on the two limits": "They are lower bounds, since a guest's own compounds with the host's elements may form first, which can raise them by several eV.", "Mo-rich, with N from N₂ gas": {"HSE06": 0.77, "r²SCAN+rVV10": 0.48, "rev-vdW-DF2": 0.42}, "Te-rich, with N from N₂ gas": {"HSE06": 1.27, "r²SCAN+rVV10": 0.81, "rev-vdW-DF2": 0.69}}, "charge_with_the_Fermi_level_at_mid_gap": {"HSE06": "0 or -1", "screened hybrid": "0 or -1", "r²SCAN+rVV10": "0 or -1", "rev-vdW-DF2": "0 or -1"}, "charges_stable_within_the_gap": {"HSE06": [0, -1], "screened hybrid": [1, 0, -1]}, "charge_transition_levels": [{"transition": "(+1/0)", "from_the_vacuum_eV": {"HSE06": -5.25, "screened hybrid": -5.22, "r²SCAN+rVV10": -5.2, "rev-vdW-DF2": -5.19, "r²SCAN+rVV10 with spin–orbit coupling": -5.17}, "above_the_valence_band_eV": {"HSE06": -0.04, "screened hybrid": 0.18, "r²SCAN+rVV10": -0.12, "rev-vdW-DF2": -0.11, "r²SCAN+rVV10 with spin–orbit coupling": -0.22}, "below_the_conduction_band_eV": {"HSE06": 1.61, "screened hybrid": 1.72, "r²SCAN+rVV10": 1.29, "rev-vdW-DF2": 1.22, "r²SCAN+rVV10 with spin–orbit coupling": 1.26}}, {"transition": "(0/-1)", "from_the_vacuum_eV": {"HSE06": -4.47, "screened hybrid": -4.46, "r²SCAN+rVV10": -4.48, "rev-vdW-DF2": -4.52, "r²SCAN+rVV10 with spin–orbit coupling": -4.45}, "above_the_valence_band_eV": {"HSE06": 0.75, "screened hybrid": 0.94, "r²SCAN+rVV10": 0.6, "rev-vdW-DF2": 0.56, "r²SCAN+rVV10 with spin–orbit coupling": 0.49}, "below_the_conduction_band_eV": {"HSE06": 0.82, "screened hybrid": 0.96, "r²SCAN+rVV10": 0.57, "rev-vdW-DF2": 0.55, "r²SCAN+rVV10 with spin–orbit coupling": 0.54}}], "agreement_of_the_methods": "HSE06, r²SCAN+rVV10 and rev-vdW-DF2 agree on the sign of the formation energy from the elements, and span 0.58 eV, or 46% of the largest. HSE06, screened hybrid, r²SCAN+rVV10 and rev-vdW-DF2 agree on its charge at mid-gap, though a level lies close to there. From the vacuum, the 4 functionals' (+1/0) levels span 0.06 eV, or 4% of HSE06's gap. From the vacuum, the 4 functionals' (0/-1) levels span 0.06 eV, or 4% of HSE06's gap.", "states": [{"charge": 1, "method": "HSE06", "net_spin_μB": 0, "structure": "One N lies 1.09 Å inwards from a site of Te, with 3 Mo at 1.96 Å. Of the host's atoms, these have drawn together: Mo–Mo from 3.51 to 3.14 Å (×2) and Mo–Mo from 3.51 to 3.15 Å.", "Bader_charges_e": ["N -1.20"], "one_electron_levels_in_the_gap_eV": {"HSE06": ["0.42: empty, 53% on Mo, 36% on Te, 12% on N"], "r²SCAN+rVV10 with spin–orbit coupling": ["0.08 (×2): empty"]}, "charge_correction_eV": 0.64, "nearest_atoms": ["N 0.00 0.00 0.60", "Mo 0.00 -1.81 -0.14", "Mo 1.57 0.91 -0.14", "Mo -1.57 0.91 -0.15", "Te 0.00 0.00 -2.22", "Te 3.41 0.00 1.69", "Te -3.41 0.01 1.69", "Te -1.71 2.95 1.69", "Te 1.71 2.95 1.69", "Te 1.70 -2.95 1.69", "Te -1.70 -2.95 1.69", "Mo 3.52 -2.03 -0.06", "Mo -3.52 -2.03 -0.06", "Mo 0.00 4.06 -0.06"]}, {"charge": 0, "method": "HSE06", "net_spin_μB": 1, "structure": "One N lies 1.02 Å inwards from a site of Te, with 3 Mo at 1.98 Å. Of the host's atoms, these have drawn together: Mo–Mo from 3.51 to 3.11 Å (×2) and Mo–Mo from 3.51 to 3.12 Å.", "largest_moments_μB": ["N 0.22", "Mo 0.19", "Mo 0.19", "Mo 0.18", "Mo 0.18", "Mo 0.18", "Mo 0.18"], "Bader_charges_e": ["N -1.21"], "one_electron_levels_in_the_gap_eV": {"HSE06": ["0.03: up, filled, 55% on Mo, 34% on Te, 10% on N", "0.70: down, empty, 52% on Mo, 35% on Te, 13% on N"], "r²SCAN+rVV10 with spin–orbit coupling": ["0.29: empty"]}, "nearest_atoms": ["N 0.00 0.00 0.66", "Mo 0.00 -1.80 -0.15", "Mo 1.56 0.90 -0.15", "Mo -1.56 0.90 -0.15", "Te 0.00 0.00 -2.23", "Te -3.39 0.01 1.69", "Te -1.71 2.93 1.69", "Te 3.39 0.01 1.69", "Te 1.71 2.93 1.69", "Te 1.69 -2.95 1.69", "Te -1.69 -2.95 1.69", "Mo 0.00 4.05 -0.07", "Mo 3.51 -2.03 -0.07", "Mo -3.51 -2.03 -0.07"]}, {"charge": -1, "method": "HSE06", "net_spin_μB": 0, "structure": "One N lies 0.97 Å inwards from a site of Te, with 3 Mo at 1.98 Å. Of the host's atoms, these have drawn together: Mo–Mo from 3.51 to 3.07 Å (×2) and Mo–Mo from 3.51 to 3.08 Å.", "Bader_charges_e": ["N -1.24"], "one_electron_levels_in_the_gap_eV": {"HSE06": ["0.30: filled, 55% on Mo, 34% on Te, 12% on N"], "r²SCAN+rVV10 with spin–orbit coupling": ["0.19 (×2): filled"]}, "charge_correction_eV": 0.66, "nearest_atoms": ["N 0.00 0.00 0.72", "Mo 0.00 -1.77 -0.15", "Mo 1.54 0.89 -0.16", "Mo -1.54 0.89 -0.16", "Te 0.00 0.00 -2.24", "Te -1.71 2.91 1.69", "Te 3.38 0.02 1.69", "Te 1.71 2.91 1.69", "Te -3.38 0.02 1.69", "Te -1.67 -2.94 1.69", "Te 1.67 -2.94 1.69", "Mo 0.00 4.04 -0.07", "Mo 3.50 -2.02 -0.07", "Mo -3.50 -2.02 -0.07"]}], "run_times": ["r²SCAN+rVV10 single point in our DFT code (36 atoms): 14 s on 4 vCPUs (AMD EPYC).", "r²SCAN+rVV10 rough relaxations of the search, up to eight in turn, in our DFT code, 13 runs (36 atoms): 41 to 2,773 s each on 4 vCPUs (AMD EPYC, Intel Xeon).", "relaxations with a learned potential, and not DFT (36 atoms): 9 s on one shared H100.", "relaxations with the learned potential PET-MAD, and not DFT (36 atoms): 58 s on 16 vCPUs (AMD EPYC).", "r²SCAN+rVV10 single point in our DFT code, 5 runs (108 atoms): 46 to 109 s each on 16 vCPUs (AMD EPYC).", "r²SCAN+rVV10 relaxation in our DFT code, 6 runs (108 atoms): 82 to 1,509 s each on 16 vCPUs (AMD EPYC, Intel Xeon).", "HSE06 single point in our DFT code (108 atoms): 408 s on 16 vCPUs (AMD EPYC).", "HSE06 relaxation in our DFT code, 3 runs (108 atoms): 275 to 926 s each on 16 vCPUs (AMD EPYC).", "HSE06 search for a lower electronic state in our DFT code, in which at least one calculation stopped for want of memory, 3 runs (108 atoms): 1,079 to 1,199 s each on 16 vCPUs (AMD EPYC).", "HSE06 search for a lower electronic state in our DFT code, 3 runs (108 atoms): 1,705 to 4,792 s each on 60 vCPUs (Intel Xeon).", "r²SCAN+rVV10 search for a lower electronic state in our DFT code, in which at least one calculation stopped for want of memory (108 atoms): 187 s on 16 vCPUs (AMD EPYC).", "r²SCAN+rVV10 search for a lower electronic state in our DFT code (108 atoms): 264 s on 60 vCPUs (AMD EPYC).", "screened hybrid single point in our DFT code (108 atoms): 43 s on one H200.", "screened hybrid single point with a search for a lower electronic state in our DFT code, 2 runs (108 atoms): 65 to 166 s each on one H200.", "rev-vdW-DF2 single point in our DFT code (108 atoms): 52 s on 16 vCPUs (AMD EPYC).", "rev-vdW-DF2 relaxation with a search for a lower electronic state in our DFT code, 3 runs (108 atoms): 88 to 235 s each on 16 vCPUs (AMD EPYC).", "r²SCAN+rVV10 spin–orbit single point in our DFT code (108 atoms): 17 s on one H100.", "r²SCAN+rVV10 spin–orbit single point with a search for a lower electronic state in our DFT code, 2 runs (108 atoms): 27 to 63 s each on one H200.", "r²SCAN+rVV10 search for a lower electronic state in our DFT code, 2 runs (108 atoms): 361 to 585 s each on 16 vCPUs (AMD EPYC).", "screened hybrid single point with a search for a lower electronic state in our DFT code, in which at least one calculation stopped for want of memory (108 atoms): 819 s on 16 vCPUs (AMD EPYC).", "r²SCAN+rVV10 spin–orbit single point with a search for a lower electronic state in our DFT code, in which at least one calculation stopped for want of memory (108 atoms): 1,142 s on 32 vCPUs (AMD EPYC).", "screened hybrid single point with a search for a lower electronic state in our DFT code (108 atoms): 2,787 s on 16 vCPUs (AMD EPYC).", "r²SCAN+rVV10 spin–orbit single point with a search for a lower electronic state in our DFT code (108 atoms): 442 s on 32 vCPUs (AMD EPYC)."]}